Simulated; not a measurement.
{"formula": "NaTiP2O7", "space_group": "P2_1/c", "property": "orbital make-up of the electronic states", "method": {"name": "r²SCAN+U (U = 1.4 eV on Ti), with Löwdin's projections of the states", "program": "our DFT code", "known_error": "In our tests on eleven compounds of Cr to Ni, VASP's U, which acts on other orbitals than our DFT code's, gave the d states 1 to 9 points more of the valence edge, in one made the lowest empty state another band's, and moved the d states' centre up by up to 0.4 eV and the anion's p down by up to 0.6 in the five where those were compared, while another choice of orbitals often changes a share by 10 to 60% of itself."}, "notes": ["Our DFT code projects the states on free atoms' orbitals, made orthogonal by Löwdin's method, and our own script averages over energy, so counts and shares are approximate.", "A shell's centre is the mean energy of the middle 80% of its filled states, over all its element's atoms, and its marks are the means around their 10% and 90% points. Its count includes its share of the bonds, so a formally empty shell has one too.", "What a shell has below the lowest energy that is counted, as in the 2s bands of N, O and F, is left out, so its count can be short.", "Energies are from the valence-band top, and states are counted down to −12 eV. A shell may have gaps between its marks, so its centre is a mean and needn't be a level. Weight in a distant band can pull a mark far out, and the centre too.", "The U lowers the filled states of the shell that it acts on and raises the empty ones, so these figures depend on its size.", "The shares of the highest filled and the lowest empty state are means over any states that are degenerate with them. Those within 0.3 eV can differ, since a flatter band nearby can outweigh that state.", "The rest of the states lies in shells that aren't named, such as most elements' outer s, or in no orbital, as between the atoms. Most metals' empty p shells aren't projected on, so their neighbours' counts and shares take in part of that weight.", "The remaining notes are on the crystal's structure and ground state.", "r²SCAN+U can choose the wrong magnetic order, or give one to a crystal that really has none.", "A U can give moments to a compound with one d electron that really has none, as it does the metal SrVO₃, and VO₂, whose ions really pair."], "caution": "The crystal's structure or ground state is in some doubt; see the notes after the results.", "values": {"filled_shells": {"Ti 3d": {"electrons_per_atom": 2.0, "centre_eV": -3.33, "lower_mark_eV": -8.2, "upper_mark_eV": -0.1}, "P 3p": {"electrons_per_atom": 1.0, "centre_eV": -7.44, "lower_mark_eV": -8.8, "upper_mark_eV": -4.8}, "O 2p": {"electrons_per_atom": 4.9, "centre_eV": -5.28, "lower_mark_eV": -8.4, "upper_mark_eV": -3.2}}, "shares_within_0.3_eV_of_the_valence_band_top_percent": {"Ti 3d": 84, "O 2p": 12, "P 3p": 1, "the rest": 3}, "shares_within_0.3_eV_of_the_conduction_band_bottom_percent": {"Ti 3d": 88, "O 2p": 8, "P 3p": 2, "the rest": 3}, "shares_of_the_highest_filled_state_percent": {"Ti 3d": 83, "O 2p": 14, "P 3p": 1, "the rest": 2}, "shares_of_the_lowest_empty_state_percent": {"Ti 3d": 89, "O 2p": 4, "P 3p": 3, "the rest": 3}, "other_spins_edge_below_the_valence_band_top_eV": 2.69, "other_spins_edge_above_the_conduction_band_bottom_eV": 0.63, "top_and_bottom_have_opposite_spins": false}, "structure": {"cell": {"a": 7.408, "b": 7.916, "c": 9.787, "beta": 111.8}, "sites": [["Na", "4e", 0.2158, 0.0216, 0.2108], ["Ti", "4e", 0.2392, 0.0082, 0.7508], ["P", "4e", 0.1729, 0.713, 0.9552], ["P", "4e", 0.4273, 0.2447, 0.0433], ["O", "4e", 0.036, 0.5836, 0.8552], ["O", "4e", 0.1284, 0.607, 0.3969], ["O", "4e", 0.1953, 0.704, 0.1154], ["O", "4e", 0.3172, 0.2171, 0.8796], ["O", "4e", 0.3218, 0.1356, 0.6059], ["O", "4e", 0.3742, 0.6578, 0.939], ["O", "4e", 0.4845, 0.0816, 0.132]], "relaxed_in": "r²SCAN+U (U = 1.4 eV on Ti)", "starting_structure": "a calculated one from the Materials Project"}, "ground_state": {"method": "r²SCAN+U", "program": "our DFT code", "energy_above_hull_meV_per_atom": 0, "magnetic_order": "ferromagnetic", "kind_of_order_is_decided_in_this_method": false}, "notes_on_the_results": {"notes": ["The remaining notes are on the crystal's structure and ground state.", "The magnetic order is undecided, since the lowest states are too close to rank with confidence.", "The gap depends on the order: in r²SCAN+U and on the same k-points, another state, with opposed spins and no net moment, has a gap that is 0.12 eV wider.", "The electrons with a U may settle in several states, and this is the lowest that a search found in this cell."]}, "run_times": {"this_property": ["Our DFT code, r²SCAN+U single point with density of states (44 atoms, 48 k-points, 336-point k-mesh for the density of states, spin-polarised): 3.5 min on 16 vCPUs (AMD EPYC)."]}}